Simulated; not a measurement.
{"formula": "SnAtBr", "space_group": "Pnma", "property": "relaxed structure and formation energy", "method": {"name": "r²SCAN+rVV10", "program": "our DFT code", "known_error": "On crystals of molecules or chains in our tests, it missed measured formation enthalpies by 0.07 eV per atom and volumes by 3% on average."}, "notes": ["A learned potential took the relaxation's first steps, and DFT finished it. No distortion of lower symmetry was looked for, except any that an order of spins or orbitals brings, so the crystal may be unstable against one.", "The values with spin–orbit coupling rest on a further run, with no atom moved. All the others leave it out. In our tests on six compounds, our DFT code and VASP differed by 0.01 eV per atom on average in the coupling's effect on the formation energy.", "The hull is built from a list of measured and predicted phases of these elements, in the same method. Most of those were relaxed by a learned potential and then loosely by DFT, which in a few left the potential's cell as it was.", "Nearly all the compounds of At from which the hull is built are copies of like elements' compounds, so a missing competing phase is likelier than usual.", "Spin–orbit coupling, left out unless a result names it, is strong in At. In our r²SCAN tests it raised four astatides' formation energies by 0.2 eV per At atom, lowered KAtF₄'s by as much, and narrowed the astatides' gaps by up to 0.9 eV.", "Astatine has no stable isotope, so this crystal is radioactive.", "The gap in r²SCAN+rVV10 is typically 20 to 30% too narrow, by our tests.", "With spin–orbit coupling a gap in r²SCAN+rVV10 is usually too narrow, so it needn't be nearer the real one than the gap without."], "structure": {"cell": {"a": 8.958, "b": 4.427, "c": 10.726}, "sites": [["Sn", "4c", 0.1279, 0.25, 0.1569], ["At", "4c", 0.5054, 0.25, 0.833], ["Br", "4c", 0.3465, 0.25, 0.4481]], "relaxed_in": "r²SCAN+rVV10", "before_relaxation": {"source": "a guess, made by putting other elements into another crystal's structure, with its cell estimated from like compounds, by learned potentials and a fit to DFT's volumes", "space_group": "Pnma", "cell": {"a": 9.232, "b": 4.512, "c": 11.086}, "sites": [["Sn", "4c", 0.1251, 0.25, 0.1488], ["At", "4c", 0.4882, 0.25, 0.8266], ["Br", "4c", 0.3513, 0.25, 0.4432]]}}, "values": {"formation_energy_eV_per_atom": -0.605, "energy_above_hull_meV_per_atom": 0, "band_gap_eV": 2.24, "gap_is_direct": false, "least_direct_gap_eV": 2.25, "density_g_per_cm3": 6.38, "volume_Å3_per_atom": 35.45, "magnetic_order": "none", "formation_energy_with_spin_orbit_eV_per_atom": -0.554, "band_gap_with_spin_orbit_eV": 1.74, "least_direct_gap_with_spin_orbit_eV": 1.77, "dimensions_of_bonding": 1, "is_polar": false, "nearest_neighbours_Å": {"Sn–Br": 2.76, "Sn–At": 3.15}, "neighbours": {"Sn": "3 Br (1 at 2.76 and 2 at 3.16 Å) and 2 At at 3.15 Å [1 more Br at 3.69 Å]", "At": "2 Sn at 3.15 Å (89° apart)", "Br": "3 Sn (1 at 2.76 and 2 at 3.16 Å)"}, "lowest_mixture_of_other_formulas": [{"formula": "SnBr2", "space_group": "Pnma", "share_of_atoms": 0.5, "formation_energy_eV_per_atom": -0.832, "structure_is_from": "the Materials Project"}, {"formula": "SnAt2", "space_group": "R-3m", "share_of_atoms": 0.5, "formation_energy_eV_per_atom": -0.375, "structure_is_by_analogy": true}], "energy_above_that_mixture_meV_per_atom": -2}, "notes_on_the_results": {"notes": ["Through its 3 Br, Sn shares edges with 2 Sn, and corners with 2 Sn (Sn–Br–Sn 89°). That count leaves out At.", "The strongest bonds, judged by their lengths, form chains, and the shortest contact between those is Sn–Br at 3.69 Å.", "The formation energy is relative to grey Sn, solid At₂ (a calculated form, as the solid has never been made) and solid Br₂.", "Another structure of this formula, one built by analogy with a form of SnIBr, in space group R-3m, lies 35 meV per atom above the crystal.", "The relaxed crystal is itself among the listed phases, one built by analogy with a form of SnIBr.", "No moments survive from a start with parallel spins.", "The band gap is indirect, from the zone-boundary point k = (0.5, 0, 0.5) to a point near k = (0.24, 0, 0.41). At their nearest, the two edges' k-points lie 0.19 Å⁻¹ apart. The least direct gap lies at a point near k = (0.25, 0, 0.41). Here k is in the reciprocal axes of the conventional cell."]}, "run_times": {"relaxation_and_ground_state": ["The learned potential PET-MAD, first guess at the structure, which DFT may not use (12 atoms): 14 s on 4 vCPUs (AMD EPYC).", "Our DFT code, r²SCAN+rVV10 single point, 2 runs (12 atoms): 24 s (16 k-points) and 96 s (24 k-points, spin-polarised) on 4 vCPUs (Intel Xeon).", "Our DFT code, r²SCAN+rVV10 relaxation, 2 runs (12 atoms): 32 s (108 k-points, 2 steps) and 4.2 min (24 k-points, 28 steps) on 16 vCPUs (Intel Xeon).", "Our DFT code, r²SCAN+rVV10 single point with band energies, 3 runs (12 atoms, 24 k-points): from 21 s (bands at 57 k-points) to 34 s (bands at 63 k-points) on 16 vCPUs (Intel Xeon), summing to 76 s.", "Our DFT code, r²SCAN+rVV10+SOC single point with band energies, 2 runs (12 atoms, 16 k-points): 1.7 min (bands at 15 k-points) and 21 min (with a search for the band edges over many further k-points) on 16 vCPUs (Intel Xeon).", "Together these used 7.9 vCPU-hours."]}}